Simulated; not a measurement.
{"formula": "C7H4Ag3O5P", "space_group": "P2_1/c", "property": "refractive index and optical absorption", "method": {"name": "r²SCAN+rVV10 by independent particles, moved to HSE06's gap, without excitons, local fields, phonons or spin–orbit coupling", "program": "dft", "known_error": "In our tests on 54 crystals with direct gaps over 1.2 eV, it missed the refractive index measured below the gap by 3% on average, while Abbe numbers were about a quarter too high, and absorption near the edge was often only half the measured."}, "notes": ["Local fields, which are strong in a molecule or a molecular ion, would lower the index most along its bonds, and can halve the birefringence, though they hardly changed a carbonate's.", "The onsets share the error of HSE06's gap. In our tests on 80 compounds of Cu or Ag, HSE06 missed the measured gap by 0.35 eV on average, and was usually too narrow.", "The remaining notes are on the crystal's structure and ground state.", "r²SCAN+rVV10 puts Cu's and Ag's filled d levels too high, so such a compound's gap is typically 0.6 to 1.1 eV too narrow, and can close."], "caution": "The crystal's structure or ground state is in some doubt; see the notes after the results.", "values": {"refractive_index_at_long_wavelengths": 1.96, "electronic_permittivity": 3.83, "refractive_index_at_589_nm": 2.02, "refractive_index_at_589_nm_by_polarisation": {"perpendicular to the bc plane": 1.89, "along b": 2.0, "along c": 2.17}, "birefringence_at_long_wavelengths": 0.241, "birefringence_at_589_nm": 0.283, "abbe_number": 19, "onset_of_direct_absorption_at_1_per_μm_eV": 3.66, "onset_above_band_gap_eV": 0.53, "onset_of_direct_absorption_at_10_per_μm_eV": 4.08, "direct_absorption_at_589_nm_per_μm": 0, "efficiency_of_an_ideal_solar_cell_0.5_μm_thick_by_direct_absorption_percent": 1.3}, "structure": {"cell": {"a": 7.044, "b": 5.417, "c": 22.928, "beta": 93.61}, "sites": [["Ag", "4e", 0.0529, 0.18, 0.448], ["Ag", "4e", 0.2373, 0.6601, 0.432], ["Ag", "4e", 0.4448, 0.1996, 0.4541], ["H", "4e", 0.1148, 0.6716, 0.7678], ["H", "4e", 0.122, 0.7032, 0.6603], ["H", "4e", 0.3912, 0.5301, 0.264], ["H", "4e", 0.3893, 0.5086, 0.1558], ["C", "4e", 0.1744, -0.0241, 0.2429], ["C", "4e", 0.1769, -0.0392, 0.1826], ["C", "4e", 0.2501, 0.3025, 0.8367], ["C", "4e", 0.2517, 0.1815, 0.2721], ["C", "4e", 0.2534, 0.1523, 0.1507], ["C", "4e", 0.3301, 0.1275, 0.7406], ["C", "4e", 0.3296, 0.1412, 0.6802], ["P", "4e", 0.254, 0.132, 0.0722], ["O", "4e", 0.0705, 0.241, 0.5466], ["O", "4e", 0.1527, 0.0397, 0.3628], ["O", "4e", 0.2523, 0.64, 0.5543], ["O", "4e", 0.3462, 0.1318, 0.8623], ["O", "4e", 0.4325, 0.2303, 0.5543]], "relaxed_in": "r²SCAN+rVV10", "starting_structure": "a measured one from the Crystallography Open Database"}, "ground_state": {"method": "r²SCAN+rVV10", "program": "dft", "energy_above_hull_meV_per_atom": 256, "magnetic_order": "none"}, "notes_on_the_results": {"notes": ["Every transition is moved up by 1.10 eV, which makes the least direct gap 3.17 eV, as in HSE06. The band gap in HSE06 is 3.13 eV, and without phonons nothing is absorbed between the two.", "The transition across r²SCAN+rVV10's least direct gap, at Γ, is weak: its Kane energy 2|p|²/m is 0.03 eV, as a mean over polarisations. That is summed over the 3 transitions within about 0.03 eV of the lowest. The first transition at that point whose mean Kane energy is 1 eV or more lies 1.05 eV higher.", "Direct absorption that is under 1 per μm, but can still matter in a thick piece, begins at the least direct gap of 3.17 eV.", "Some polarisation reaches 1 per μm at 3.29 eV, and at 3.86 eV all of them do, a spread of 0.57 eV. The first polarisation lies nearly perpendicular to the bc plane and the last along b, 90° apart.", "Up to 10 eV, the mean ε₂, smoothed by 0.1 eV, has peaks of 3.7 at 5.3 eV and 3.8 at 6.5 eV.", "Sunlight (AM1.5G) offers 1.2 mA/cm² above the band gap of 3.13 eV, of which a film 500 nm thick on a mirror, with no reflection at its front, absorbs 0.5. With only the radiative loss of a perfect absorber with that gap, a film's efficiency would be 1.3%.", "The remaining notes are on the crystal's structure and ground state.", "Its cell's b ends 6% shorter than in the measured structure from which it began, which is beyond the usual error."]}, "run_times": {"this_property": ["HSE06 single point with band energies (80 atoms, 12 k-points, bands at 6 k-points): 2.4 min on 32 vCPUs (Intel Xeon).", "r²SCAN+rVV10 single point with independent-particle optics (80 atoms, 24 k-points, 12-point k-mesh for the optics, 451 bands, k·p interpolation between the k-points): 1.8 min on 16 vCPUs (Intel Xeon).", "r²SCAN+rVV10 single point with independent-particle optics (80 atoms, 24 k-points, 1 k-point for the optics, 106 empty bands): 81 s on 16 vCPUs (Intel Xeon).", "Together these used 2.1 vCPU-hours."]}}